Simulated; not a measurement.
{"formula": "Ca2ScInO", "space_group": "P4/mmm", "property": "electric field gradients and quadrupole couplings", "method": {"name": "r²SCAN", "program": "dft", "known_error": "In our tests on 74 crystals, 83 quadrupole couplings of various elements lay typically 10% from the measured ones, and within 25% four times in five, though small ones can be far off."}, "notes": ["The gradients are for atoms at rest. Vzz is the tensor's principal value of largest size. A coupling is the size of eQVzz/h, for the isotope's tabulated quadrupole moment Q (Stone, IAEA, INDC(NDS)-0833, 2021).", "Spin–orbit coupling is left out, which can move the gradients at and beside In. In our tests it moved some heavy elements' by next to nothing, and Bi's in Bi₂Se₃ by over half."], "caution": "Some of these results are doubtful; see the notes after them.", "values": {"sites": {"Ca": {"Vzz_1e21_V_per_m2": -1.61, "asymmetry": 0.66, "isotope": "43Ca", "quadrupole_coupling_size_MHz": 1.59, "highest_NQR_line_MHz": 0.325}, "Sc": {"Vzz_1e21_V_per_m2": -2.32, "asymmetry": 0.0, "isotope": "45Sc", "quadrupole_coupling_size_MHz": 12.3, "highest_NQR_line_MHz": 2.64}, "In": {"Vzz_1e21_V_per_m2": -4.96, "asymmetry": 0.0, "Vzz_axis": "along c", "isotope": "115In", "quadrupole_coupling_size_MHz": 92.7, "highest_NQR_line_MHz": 15.4}, "O": {"Vzz_1e21_V_per_m2": 2.49, "asymmetry": 0.0, "isotope": "17O", "quadrupole_coupling_size_MHz": 1.54, "highest_NQR_line_MHz": 0.462}}}, "structure": {"cell": {"a": 4.763, "c": 4.58}, "sites": [["Ca", "2e", 0, 0.5, 0.5], ["Sc", "1a", 0, 0, 0], ["In", "1c", 0.5, 0.5, 0], ["O", "1b", 0, 0, 0.5]], "relaxed_in": "r²SCAN", "starting_structure": "a calculated one from the Alexandria database"}, "ground_state": {"method": "r²SCAN", "program": "dft", "energy_above_hull_meV_per_atom": 43, "magnetic_order": "none"}, "notes_on_the_results": {"notes": ["By Löwdin's projections, In's p orbital along the axis of Vzz holds 1.02 electrons, and the two across it 0.99 each on average. These counts move charge from anions to cations, so they compare only between sites with like neighbours, and to about 0.03 electron. In our tests an imbalance of under 0.2 electron followed the gradient poorly.", "At Ca, Sc and O, a coarser mesh of k-points may change the gradient by up to a quarter, or by 0.04 × 10²¹ V/m² where it is small.", "The remaining notes are on the crystal's structure and ground state.", "The ground state's bands, in r²SCAN, touch or overlap only slightly, and that functional can close a real gap."]}, "run_times": {"this_property": ["r²SCAN single point with electric field gradients, 2 runs (5 atoms): 16 s (1,764 k-points) and 28 s (3,744 k-points) on 4 vCPUs (AMD EPYC).", "r²SCAN single point (5 atoms, 864 k-points): 10 s on 4 vCPUs (AMD EPYC).", "Together these used 3.6 vCPU-minutes."]}}